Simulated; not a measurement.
{"material": "amorphous SiO₂/largely crystalline HfO₂ with an oxide layer of 50% Ac and 50% Sn", "family": "dipole layers between amorphous silica and largely crystalline hafnia", "design": {"dopant": "Ac", "codopant": "Sn", "share": 50}, "added_cations_1e14_per_cm2": {"Ac": 3.63, "Sn": 3.63}, "method": "Learned potentials made this structure. NEP89 quenched the two films, and PET-MAD relaxed them, and then, with every mass set to 25 u, melted the middle of the stack at 5000 K, held it at 3200 K for 4.5 ps, cooled it to 1400 K in 9 ps and then to 100 K, and relaxed it. r²SCAN at 500 eV (PAW, Γ point, dipole correction) then relaxed it for up to 12 steps, towards 0.12 eV/Å. Atoms tagged 0 stayed where the potentials put them, and those tagged 2 moved as one body. The undoped stacks' and crystalline oxides' values were calculated beforehand in the DFT code, with the same PAW files. A threshold shift is the vacuum step of a blank, which is the same stack with a layer of HfO₂, less this stack's.", "check_against_measurements": "This method missed its check: for six elements, differences between mean shifts were 0.32 V off, where 0.25 was allowed and predicting no change gives 0.44. That supports a large change's direction, and not its size. The other quantities are unchecked. No measured shift was compared for Ac. No measured shift was compared for Sn.", "limits": "There is no silicon channel, gate metal or fixed charge, and the layer was put at the interface by hand. The potentials have no explicit long-range electrostatics. PET-MAD's energies favour large dipoles more than r²SCAN's do, so it probably exaggerates differences between layers. The slab's free faces can set its gap. The melt's height is fixed by an assumed volume for each oxide, which the added thickness mostly repeats.", "note": "This is one small glass. Its step scatters from glass to glass by 0.6 to 1.2 V, depending on the layer, so only the mean of many is a prediction. A state's shares are as the DFT code divides it among the atoms, and another division would give other shares.", "zero_of_the_shifts": "The blank only adds HfO₂ to HfO₂, which should shift nothing, yet its vacuum step lies 0.26 ± 0.05 V from that of the stack with no layer, for an unknown cause. So the zero of these shifts is unsure by about that much, and those from the blank were mostly more negative than the measured ones.", "threshold_shift_of_all_cells_V": {"mean": -0.503, "standard_error": 0.077, "cells": 111, "mean_from_the_stack_with_no_layer": -0.244}, "r2SCAN": {"vacuum_step_hafnia_less_silica_eV": -0.446, "slab_gap_eV": 3.473, "highest_filled_state_shares": {"O": 0.95, "Si": 0.0, "Hf": 0.05, "Ac": 0.0, "Sn": 0.0}, "lowest_empty_state_shares": {"O": 0.61, "Si": 0.03, "Hf": 0.07, "Ac": 0.03, "Sn": 0.26}, "threshold_shift_V": -0.53, "largest_force_left_eV_per_angstrom": 0.11, "dopants": {"Ac": {"effective_coordination_number": 6.25, "oxygen_bond_angstrom": 2.567, "share_of_its_oxygens_on_Si": 0.29, "share_of_its_oxygens_on_Hf": 0.54}, "Sn": {"effective_coordination_number": 4.96, "oxygen_bond_angstrom": 2.022, "share_of_its_oxygens_on_Si": 0.22, "share_of_its_oxygens_on_Hf": 0.56}}, "Si_O_Si_bridges": 44, "oxygens_on_one_Si": 8, "O_O_bonds": 0}, "structure_from_the_learned_potentials": {"cell_angstrom": [10.5, 10.5, 30.0], "elements": "O O O O O O Si O Si Si Si O O O O O Si Si Si O O O O O O Si Si Si O O O Si O O O O Si O O O O Si O O O O Si Si O O Si Si O O Si O O O O O Si Si Si Si O O O Si O O O Si O O Hf O O Hf O Hf O O O Hf O Hf O O O O Hf O Hf Hf Hf Hf O O O O O O Hf O O O Hf O Hf O O O O Hf O O Hf Hf O O O Hf O O Hf O Hf O O O Hf Hf O O O Hf Hf O O O O Hf O O O O O Ac Ac O Sn Sn O O Ac O O Ac O O O O Sn O O Sn", "tags": "1011100110110100010100100110001000010111100100001000111100111110010101012111221222212211122121112112112221111211222212122112211221112212211122211111111111111111111111", "positions_angstrom": [[7.831, 2.649, 9.946], [5.072, 6.774, 6.659], [5.688, 5.943, 10.047], [8.007, 4.381, 11.922], [1.458, 8.238, 12.036], [7.881, 7.636, 6.321], [1.552, 8.604, 6.664], [5.894, 8.42, 11.006], [4.149, 5.48, 9.983], [4.148, 9.952, 6.496], [8.369, 0.105, 11.877], [3.375, 6.489, 11.03], [2.979, 3.093, 6.566], [3.713, 2.116, 12.628], [3.766, 5.393, 8.388], [9.77, 1.144, 8.753], [4.413, 2.364, 6.797], [5.805, 9.0, 12.524], [8.202, 1.289, 9.157], [4.027, 3.98, 10.632], [1.189, 4.68, 8.148], [5.832, 3.13, 6.489], [1.926, 0.231, 12.308], [2.469, 7.542, 7.528], [9.342, 5.638, 5.6], [1.83, 6.714, 11.577], [3.48, 0.597, 12.043], [9.357, 4.074, 6.047], [6.7, 7.83, 8.513], [0.802, 9.751, 7.527], [1.082, 6.493, 10.148], [0.252, 5.694, 9.009], [4.373, 0.968, 5.949], [9.897, 6.681, 8.008], [2.63, 5.498, 6.065], [7.989, 6.842, 10.693], [3.447, 0.871, 8.95], [8.358, 1.688, 12.335], [0.72, 9.846, 10.093], [6.038, 2.661, 11.918], [9.801, 6.179, 12.438], [7.42, 2.819, 6.769], [1.883, 1.278, 8.767], [4.732, 4.462, 13.206], [0.444, 3.66, 5.959], [4.423, 2.023, 8.386], [1.805, 4.212, 6.691], [0.62, 0.262, 8.767], [7.246, 9.82, 12.769], [3.784, 10.035, 8.089], [9.432, 7.019, 6.468], [6.34, 7.835, 6.935], [4.57, 10.08, 12.674], [9.676, 4.943, 9.993], [6.577, 7.296, 10.046], [1.796, 5.912, 13.029], [8.34, 2.939, 5.361], [7.462, 1.465, 7.702], [0.526, 9.624, 15.325], [3.804, 0.611, 10.479], [4.573, 3.401, 12.035], [8.883, 5.6, 11.257], [1.521, 8.565, 16.051], [3.541, 6.37, 7.114], [8.438, 3.956, 7.445], [7.954, 0.093, 10.274], [2.795, 9.296, 5.791], [7.594, 2.89, 11.513], [5.598, 9.187, 6.371], [9.821, 9.968, 12.234], [0.24, 7.899, 5.924], [0.838, 9.688, 11.688], [7.859, 3.118, 22.621], [5.977, 1.692, 17.479], [2.572, 6.867, 20.442], [3.143, 8.744, 15.97], [7.859, 10.12, 22.622], [4.02, 1.365, 23.118], [8.906, 9.292, 18.152], [1.355, 6.614, 24.213], [7.903, 1.367, 24.578], [10.387, 6.616, 22.819], [10.386, 3.116, 22.821], [10.039, 2.692, 19.991], [2.65, 4.864, 24.589], [1.356, 3.114, 24.214], [1.387, 8.678, 20.27], [4.0, 1.38, 20.973], [1.112, 1.742, 16.915], [7.902, 4.866, 24.576], [6.61, 3.113, 24.208], [3.92, 8.512, 20.981], [9.273, 4.865, 23.106], [2.766, 3.082, 20.485], [8.004, 2.254, 17.523], [8.371, 10.337, 20.038], [0.209, 1.364, 24.634], [7.29, 4.64, 18.311], [3.656, 1.219, 15.889], [5.463, 1.363, 24.639], [3.702, 2.733, 18.669], [8.615, 0.804, 16.234], [1.356, 10.113, 24.214], [0.208, 4.866, 24.635], [2.609, 6.618, 22.632], [0.989, 8.881, 17.61], [0.432, 4.969, 17.846], [5.679, 3.627, 20.113], [5.499, 1.608, 19.451], [10.385, 10.114, 22.822], [6.345, 10.1, 19.939], [1.166, 3.805, 19.54], [5.134, 10.114, 22.826], [6.609, 6.613, 24.207], [2.65, 1.368, 24.59], [5.462, 8.363, 24.639], [8.118, 5.373, 16.454], [9.273, 1.365, 23.106], [3.394, 4.994, 20.836], [2.608, 3.119, 22.631], [7.86, 6.618, 22.621], [7.214, 4.902, 20.281], [6.35, 6.673, 19.876], [2.65, 8.367, 24.588], [4.022, 8.364, 23.116], [7.498, 1.883, 19.519], [10.215, 7.964, 19.051], [5.462, 4.864, 24.639], [7.902, 8.366, 24.575], [9.345, 1.202, 21.12], [2.561, 10.276, 20.494], [10.388, 0.218, 16.975], [0.208, 8.363, 24.636], [5.134, 3.114, 22.826], [1.024, 6.354, 19.276], [6.61, 10.113, 24.208], [9.273, 8.364, 23.105], [2.262, 4.667, 17.142], [9.638, 1.083, 18.7], [9.186, 8.576, 20.687], [5.134, 6.613, 22.824], [4.02, 4.864, 23.118], [2.608, 10.12, 22.632], [9.108, 4.444, 20.766], [3.789, 7.096, 18.877], [4.336, 3.86, 15.923], [5.676, 7.881, 13.663], [4.168, 6.24, 14.605], [4.858, 5.077, 18.055], [9.548, 3.531, 18.109], [0.035, 6.106, 14.296], [5.331, 8.377, 19.466], [10.197, 4.804, 15.811], [6.279, 6.182, 16.158], [7.493, 8.794, 15.764], [1.43, 1.43, 20.399], [5.728, 8.704, 17.518], [5.732, 2.202, 14.837], [9.399, 6.44, 17.866], [8.775, 6.827, 15.048], [7.564, 3.49, 15.928], [5.808, 10.336, 15.36], [2.8, 2.75, 16.807], [1.378, 7.046, 15.494], [3.88, 10.326, 18.802], [4.4, 10.087, 16.785]]}, "structure_after_r2SCAN": {"cell_angstrom": [10.5, 10.5, 30.0], "elements": "O O O O O O Si O Si Si Si O O O O O Si Si Si O O O O O O Si Si Si O O O Si O O O O Si O O O O Si O O O O Si Si O O Si Si O O Si O O O O O Si Si Si Si O O O Si O O O Si O O Hf O O Hf O Hf O O O Hf O Hf O O O O Hf O Hf Hf Hf Hf O O O O O O Hf O O O Hf O Hf O O O O Hf O O Hf Hf O O O Hf O O Hf O Hf O O O Hf Hf O O O Hf Hf O O O O Hf O O O O O Ac Ac O Sn Sn O O Ac O O Ac O O O O Sn O O Sn", "tags": "1011100110110100010100100110001000010111100100001000111100111110010101012111221222212211122121112112112221111211222212122112211221112212211122211111111111111111111111", "positions_angstrom": [[7.888, 2.676, 9.901], [5.072, 6.774, 6.659], [5.698, 5.926, 10.038], [7.996, 4.396, 11.884], [1.426, 8.249, 12.019], [7.881, 7.636, 6.321], [1.552, 8.604, 6.664], [5.872, 8.437, 10.96], [4.146, 5.503, 9.973], [4.148, 9.952, 6.496], [8.353, 0.126, 11.847], [3.387, 6.577, 10.946], [2.979, 3.093, 6.566], [3.703, 2.145, 12.56], [3.766, 5.393, 8.388], [9.77, 1.144, 8.753], [4.413, 2.364, 6.797], [5.794, 9.008, 12.493], [8.202, 1.289, 9.157], [3.931, 4.001, 10.567], [1.189, 4.68, 8.148], [5.832, 3.13, 6.489], [1.921, 0.255, 12.294], [2.469, 7.542, 7.528], [9.342, 5.638, 5.6], [1.844, 6.753, 11.509], [3.475, 0.613, 12.033], [9.357, 4.074, 6.047], [6.7, 7.83, 8.513], [0.802, 9.751, 7.527], [1.09, 6.532, 10.09], [0.252, 5.694, 9.009], [4.373, 0.968, 5.949], [9.897, 6.681, 8.008], [2.63, 5.498, 6.065], [7.992, 6.849, 10.664], [3.447, 0.871, 8.95], [8.291, 1.71, 12.306], [0.723, 9.848, 10.086], [6.0, 2.668, 11.724], [9.884, 6.169, 12.307], [7.42, 2.819, 6.769], [1.883, 1.278, 8.767], [4.793, 4.508, 13.046], [0.444, 3.66, 5.959], [4.423, 2.023, 8.386], [1.805, 4.212, 6.691], [0.62, 0.262, 8.767], [7.249, 9.808, 12.7], [3.784, 10.035, 8.089], [9.432, 7.019, 6.468], [6.34, 7.835, 6.935], [4.564, 10.088, 12.638], [9.674, 4.924, 9.953], [6.568, 7.293, 10.046], [1.854, 5.897, 12.912], [8.34, 2.939, 5.361], [7.462, 1.465, 7.702], [0.663, 9.662, 15.033], [3.8, 0.593, 10.465], [4.548, 3.416, 11.94], [8.884, 5.601, 11.211], [1.653, 8.639, 15.805], [3.541, 6.37, 7.114], [8.438, 3.956, 7.445], [7.934, 0.099, 10.248], [2.795, 9.296, 5.791], [7.572, 2.917, 11.449], [5.598, 9.187, 6.371], [9.812, 10.021, 12.204], [0.24, 7.899, 5.924], [0.832, 9.714, 11.687], [8.076, 3.207, 22.299], [6.171, 1.784, 17.198], [2.761, 6.951, 20.134], [3.27, 8.795, 15.694], [8.076, 10.208, 22.3], [4.238, 1.453, 22.796], [9.059, 9.35, 17.906], [1.572, 6.702, 23.892], [8.12, 1.455, 24.256], [10.604, 6.704, 22.498], [10.603, 3.204, 22.5], [10.26, 2.758, 19.688], [2.867, 4.953, 24.268], [1.573, 3.202, 23.892], [1.582, 8.751, 19.988], [4.193, 1.447, 20.671], [1.262, 1.852, 16.585], [8.12, 4.954, 24.255], [6.827, 3.202, 23.886], [4.126, 8.596, 20.673], [9.49, 4.953, 22.784], [2.973, 3.162, 20.171], [8.198, 2.308, 17.268], [8.554, 10.397, 19.755], [0.426, 1.452, 24.312], [7.503, 4.675, 18.115], [3.784, 1.252, 15.619], [5.68, 1.452, 24.317], [3.871, 2.786, 18.369], [8.776, 0.873, 15.945], [1.573, 10.202, 23.892], [0.426, 4.954, 24.314], [2.826, 6.706, 22.31], [1.151, 9.015, 17.351], [0.629, 5.036, 17.566], [5.867, 3.649, 19.843], [5.682, 1.65, 19.149], [10.602, 10.202, 22.501], [6.525, 10.138, 19.657], [1.372, 3.9, 19.25], [5.351, 10.202, 22.504], [6.826, 6.701, 23.885], [2.867, 1.456, 24.269], [5.679, 8.451, 24.317], [8.265, 5.41, 16.27], [9.49, 1.453, 22.784], [3.601, 5.08, 20.496], [2.825, 3.207, 22.309], [8.077, 6.706, 22.299], [7.406, 4.942, 20.067], [6.526, 6.706, 19.625], [2.868, 8.455, 24.266], [4.239, 8.452, 22.795], [7.686, 1.897, 19.247], [10.396, 8.031, 18.773], [5.68, 4.952, 24.317], [8.119, 8.454, 24.254], [9.561, 1.271, 20.808], [2.748, 10.355, 20.175], [10.558, 0.323, 16.659], [0.425, 8.451, 24.314], [5.351, 3.202, 22.504], [1.238, 6.445, 18.958], [6.827, 10.201, 23.886], [9.49, 8.452, 22.784], [2.437, 4.743, 16.796], [9.84, 1.145, 18.4], [9.39, 8.64, 20.426], [5.351, 6.702, 22.503], [4.238, 4.952, 22.796], [2.825, 10.208, 22.31], [9.324, 4.531, 20.472], [3.968, 7.183, 18.576], [4.534, 3.889, 15.691], [5.691, 7.872, 13.594], [4.142, 6.234, 14.512], [5.05, 5.112, 17.849], [9.74, 3.592, 17.845], [0.143, 6.139, 14.147], [5.538, 8.411, 19.185], [10.356, 4.804, 15.577], [6.474, 6.244, 16.022], [7.648, 8.805, 15.555], [1.632, 1.517, 20.087], [5.869, 8.786, 17.265], [5.953, 2.228, 14.623], [9.589, 6.506, 17.61], [8.903, 6.848, 14.831], [7.763, 3.544, 15.691], [5.945, 10.378, 15.118], [2.981, 2.818, 16.507], [1.474, 7.096, 15.342], [4.036, 10.427, 18.495], [4.539, 10.128, 16.5]]}, "run_times": ["melt and quench of 2 cells with the learned potential PET-MAD, 64 runs (166 atoms): 2,729 to 7,114 s each on 4 vCPUs (AMD EPYC, Intel Xeon).", "r²SCAN relaxation, 127 runs (166 atoms): 375 to 3,554 s each on 16 vCPUs (AMD EPYC, Intel Xeon).", "HSE06 single point, 3 runs (166 atoms): 745 to 1,917 s each on 16 vCPUs (AMD EPYC, Intel Xeon)."]}